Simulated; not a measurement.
{"formula": "Mn3SnBr8", "space_group": "R-3m", "property": "band gap", "method": {"name": "HSE06, without phonons or spin–orbit coupling, but for the values that name the coupling", "program": "dft", "known_error": "We have no test on such magnets, and in our tests on 44 magnetic insulators of 3d metals HSE06 missed the measured gap by 0.7 eV on average."}, "notes": ["Whether the gap is direct is judged in the zone of the magnetic cell, which is twice as large as the crystal's primitive cell and folds its bands.", "Excitations within a partly filled d shell can absorb light far below this gap.", "That is with the moments along c, and is only an estimate, since a magnet's band edges may be other states in the two methods.", "The remaining notes are on the crystal's structure and ground state.", "r²SCAN+U+rVV10 can choose the wrong magnetic order, or give one to a crystal that really has none."], "structure": {"cell": {"a": 7.987, "c": 18.785}, "sites": [["Mn", "9d", 0.5, 0, 0.5], ["Sn", "3b", 0, 0, 0.5], ["Br", "6c", 0, 0, 0.2466], ["Br", "18h", 0.154, 0.846, 0.0842]], "relaxed_in": "r²SCAN+U+rVV10 (U = 1.7 eV on Mn)", "starting_structure": "a calculated one from the Alexandria database"}, "values": {"band_gap_eV": 3.43, "gap_type": "indirect", "least_direct_gap_eV": 3.56, "band_gap_with_spin_orbit_eV": 3.41, "sizes_of_the_largest_moments_within_atomic_spheres_μB": {"Mn": 4.58}}, "ground_state": {"method": "r²SCAN+U+rVV10", "program": "dft", "energy_above_hull_meV_per_atom": 33, "band_gap_eV": 2.88, "band_gap_with_spin_orbit_eV": 2.86, "magnetic_order": "antiferromagnetic"}, "notes_on_the_results": {"notes": ["The gap with spin–orbit coupling is HSE06's, less the 0.02 eV that the coupling takes from the gap in r²SCAN+U+rVV10 on this structure.", "The remaining notes are on the crystal's structure and ground state.", "The crystal's relaxation began in space group C2/m with 12 atoms in the primitive cell, and ended within 0.03 Å of the higher symmetry of space group R-3m."]}, "run_times": {"this_property": ["HSE06 single point with band energies (24 atoms, 16 k-points, bands at 3 k-points, spin-polarised): 48 s on 32 vCPUs (Intel Xeon)."]}}